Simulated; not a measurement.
{"formula": "RbTi2Br6", "space_group": "C2/m", "property": "electric field gradients and quadrupole couplings", "method": {"name": "r²SCAN+U+rVV10 (U = 1.4 eV on Ti)", "program": "dft", "known_error": "In our tests on 74 crystals, none a known magnet or with a U, 83 quadrupole couplings lay typically 10% from the measured ones, but small ones can be far off, and in four salts with nearly degenerate d orbitals Fe's Mössbauer splittings were mostly 1.6 to 3 times too large."}, "notes": ["The gradients are for atoms at rest. Vzz is the tensor's principal value of largest size. A coupling is the size of eQVzz/h, for the isotope's tabulated quadrupole moment Q (Stone, IAEA, INDC(NDS)-0833, 2021). A site's number counts its element's sites in the structure's order.", "The gradients are those of the magnetic state, whose order, uneven filling of the orbitals or slight distortion can give a site a gradient or an asymmetry that the structure's symmetry forbids. Where it makes a site's atoms differ, the largest is given. An NQR line leaves out the hyperfine field of that order, which would split it.", "The remaining notes are on the crystal's structure and ground state.", "In our tests on five chlorides and bromides, the gap in r²SCAN with a U was up to 1.5 eV too narrow.", "r²SCAN+U+rVV10 can choose the wrong magnetic order, or give one to a crystal that really has none.", "With a U, an order of the d orbitals can distort a crystal far more than it really does."], "caution": "The crystal's structure or ground state is in some doubt; see the notes after the results.", "values": {"sites": {"Rb": {"Vzz_1e21_V_per_m2": -3.9, "asymmetry": 0.19, "isotope": "87Rb", "quadrupole_coupling_size_MHz": 12.6, "highest_NQR_line_MHz": 6.33}, "Ti": {"Vzz_1e21_V_per_m2": 5.03, "asymmetry": 0.64, "isotope": "49Ti", "quadrupole_coupling_size_MHz": 30.0, "highest_NQR_line_MHz": 6.16}, "Br1": {"Vzz_1e21_V_per_m2": -17.1, "asymmetry": 0.01, "Vzz_axis": "at 89° to its shortest bond (to Ti)", "isotope": "79Br", "quadrupole_coupling_size_MHz": 127, "highest_NQR_line_MHz": 63.7}, "Br2": {"Vzz_1e21_V_per_m2": -15.2, "asymmetry": 0.33, "Vzz_axis": "at 87° to its shortest bond (to Ti)", "isotope": "79Br", "quadrupole_coupling_size_MHz": 113, "highest_NQR_line_MHz": 57.7}}}, "structure": {"cell": {"a": 6.759, "b": 11.448, "c": 7.827, "beta": 90.95}, "sites": [["Rb", "2a", 0, 0, 0], ["Ti", "4h", 0, 0.3413, 0.5], ["Br", "4i", 0.3695, 0, 0.71], ["Br", "8j", 0.1695, 0.1751, 0.3133]], "relaxed_in": "r²SCAN+U+rVV10 (U = 1.4 eV on Ti)", "starting_structure": "a calculated one from the Alexandria database"}, "ground_state": {"method": "r²SCAN+U+rVV10", "program": "dft", "energy_above_hull_meV_per_atom": 37, "magnetic_order": "ferromagnetic", "kind_of_order_is_decided_in_this_method": false}, "notes_on_the_results": {"notes": ["By Löwdin's projections, Br1's p orbital along the axis of Vzz holds 1.93 electrons, and the two across it 1.78 each on average; Br2's p orbital along the axis of Vzz holds 1.93 electrons, and the two across it 1.80 each on average. These counts move charge from anions to cations, so they compare only between sites with like neighbours, and to about 0.03 electron. In our tests an imbalance of under 0.2 electron followed the gradient poorly.", "The remaining notes are on the crystal's structure and ground state.", "The crystal's relaxation began in space group P-31m with 9 atoms in the primitive cell, and didn't keep that symmetry.", "The magnetic order is undecided, since the lowest states are too close to rank with confidence.", "The electrons with a U may settle in several states, and this is the lowest that a search found in this cell."]}, "run_times": {"this_property": ["r²SCAN+U+rVV10 single point with electric field gradients (9 atoms, 144 k-points, spin-polarised): 34 s on 16 vCPUs (Intel Xeon).", "r²SCAN+U+rVV10 single point (9 atoms, 144 k-points, spin-polarised): 41 s on 16 vCPUs (Intel Xeon).", "Together these used 20 vCPU-minutes."]}}